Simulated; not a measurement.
{"formula": "BaMg9Pd3", "space_group": "C2/m", "property": "relaxed structure and formation energy", "method": {"name": "r²SCAN", "program": "dft", "known_error": "On alloys and other crystals with few anions or none in our tests, it missed measured formation enthalpies by 0.05 eV per atom and volumes by 1.5% on average. Its competing phases and elements may have used any of our builds. Put on one zero, their energies agreed within 0.13 meV per atom in nine of ten, but about one magnetic run in fifty ended in another state."}, "notes": ["A learned potential took the relaxation's first steps, and DFT finished it. No distortion of lower symmetry was looked for, except any that an order of spins or orbitals brings, so the crystal may be unstable against one.", "The hull is built from a list of measured and predicted phases of these elements, in the same method. Most of those were relaxed by a learned potential and then loosely by DFT, which in a few left the potential's cell as it was.", "In our tests the cohesive energies of 22 transition metals missed by 0.4 eV per atom on average, and a compound carries its elements' errors in proportion.", "The states at the Fermi level are averaged over about 0.1 eV.", "A label such as Mg1 counts that element's sites, in the structure's order.", "The formation energy is relative to bcc Ba, hcp Mg and fcc Pd (ferromagnetic in r²SCAN, unlike the real metal; the moments lower that metal by about 10 meV per Pd atom).", "Our list of phases has no other structure of this formula, so none was compared."], "structure": {"cell": {"a": 5.651, "b": 14.457, "c": 7.264, "beta": 110.31}, "sites": [["Ba", "2a", 0, 0, 0], ["Mg", "2c", 0, 0, 0.5], ["Mg", "8j", 0.0899, 0.3835, 0.2208], ["Mg", "8j", 0.1512, 0.1817, 0.3281], ["Pd", "2d", 0, 0.5, 0.5], ["Pd", "4e", 0.25, 0.25, 0]], "relaxed_in": "r²SCAN", "before_relaxation": {"source": "a calculated one from the Alexandria database", "space_group": "C2/m", "cell": {"a": 5.7, "b": 14.56, "c": 7.265, "beta": 110.39}, "sites": [["Ba", "2a", 0, 0, 0], ["Mg", "2c", 0, 0, 0.5], ["Mg", "8j", 0.09, 0.3835, 0.2216], ["Mg", "8j", 0.1502, 0.181, 0.3287], ["Pd", "2d", 0, 0.5, 0.5], ["Pd", "4e", 0.25, 0.25, 0]]}}, "values": {"formation_energy_eV_per_atom": -0.333, "energy_above_hull_meV_per_atom": 64, "cohesive_energy_eV_per_atom": 2.62, "band_gap_eV": 0.0, "states_at_fermi_level_per_eV_per_atom": 0.51, "unenhanced_sommerfeld_coefficient_mJ_per_K2_per_mol_of_atoms": 1.2, "density_g_per_cm3": 4.03, "volume_Å3_per_atom": 21.41, "magnetic_order": "none", "dimensions_of_bonding": 3, "is_polar": false, "nearest_neighbours_Å": {"Mg–Pd": 2.8, "Ba–Mg": 3.45}, "neighbours": {"Ba": "14 Mg at 3.45 to 3.66 Å and 6 Pd (2 at 3.75 and 4 at 3.88 Å)", "Mg1": "2 Pd at 2.83 Å, 8 Mg (4 at 3.01 and 4 at 3.15 Å) and 2 Ba at 3.63 Å [icosahedron]", "Mg2": "3 Pd (1 at 2.80, 1 at 2.81 and 1 at 2.85 Å), 7 Mg at 3.00 to 3.37 Å and 2 Ba at 3.58 and 3.66 Å [distorted icosahedron]", "Mg3": "3 Pd (1 at 2.81, 1 at 2.84 and 1 at 3.26 Å), 9 Mg at 3.00 to 3.48 Å and 1 Ba at 3.45 Å", "Pd1": "10 Mg (4 at 2.81, 2 at 2.83 and 4 at 3.26 Å) and 2 Ba at 3.75 Å [icosahedron]", "Pd2": "8 Mg at 2.80 to 2.85 Å, 2 Pd at 2.83 Å and 2 Ba at 3.88 Å [icosahedron]"}, "lowest_mixture_of_other_formulas": [{"formula": "Mg5Pd2", "space_group": "P6_3/mmc", "share_of_atoms": 0.754, "formation_energy_eV_per_atom": -0.468, "structure_is_from": "the Materials Project"}, {"formula": "BaMg2", "space_group": "P6_3/mmc", "share_of_atoms": 0.185, "formation_energy_eV_per_atom": -0.097, "structure_is_from": "the Materials Project"}, {"formula": "BaMg2Pd", "space_group": "Cmcm", "share_of_atoms": 0.061, "formation_energy_eV_per_atom": -0.43, "structure_is_by_analogy": true}], "energy_above_that_mixture_meV_per_atom": 64}, "notes_on_the_results": {"notes": ["No moments survive from a start with parallel spins."]}, "run_times": {"relaxation_and_ground_state": ["The learned potential PET-MAD, first guess at the structure, which DFT may not use (13 atoms): 13 s on 4 vCPUs (AMD EPYC).", "r²SCAN single point, 2 runs (13 atoms): 30 s (120 k-points, light settings) and 1.8 min (36 k-points, spin-polarised) on 4 vCPUs (Intel Xeon).", "r²SCAN single point, 2 runs (13 atoms): 17 s (120 k-points, spin-polarised, light settings) and 18 s (375 k-points) on 16 vCPUs (Intel Xeon).", "r²SCAN relaxation (13 atoms, 160 k-points, 4 steps): 18 s on 16 vCPUs (Intel Xeon).", "r²SCAN single point with band energies (13 atoms, 192 k-points, bands at 243 k-points): 26 s on 16 vCPUs (Intel Xeon).", "Together these used 31 vCPU-minutes."]}}